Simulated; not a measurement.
{"material": "amorphous SiO₂/largely crystalline HfO₂ with an oxide layer of 75% Nb and 25% Sr", "family": "dipole layers between amorphous silica and largely crystalline hafnia", "design": {"dopant": "Sr", "codopant": "Nb", "share": 75}, "added_cations_1e14_per_cm2": {"Nb": 5.44, "Sr": 1.81}, "method": "Learned potentials made this structure. NEP89 quenched the two films, and PET-MAD relaxed them, and then, with every mass set to 25 u, melted the middle of the stack at 5000 K, held it at 3200 K for 4.5 ps, cooled it to 1400 K in 9 ps and then to 100 K, and relaxed it. r²SCAN at 500 eV (PAW, Γ point, dipole correction) then relaxed it for up to 12 steps, towards 0.12 eV/Å. Atoms tagged 0 stayed where the potentials put them, and those tagged 2 moved as one body. The undoped stacks' and crystalline oxides' values were calculated beforehand in the DFT code, with the same PAW files. A threshold shift is the vacuum step of a blank, which is the same stack with a layer of HfO₂, less this stack's.", "check_against_measurements": "This method missed its check: for six elements, differences between mean shifts were 0.32 V off, where 0.25 was allowed and predicting no change gives 0.44. That supports a large change's direction, and not its size. The other quantities are unchecked. No measured shift was compared for Nb. Measured with Sr alone, in other stacks: the most negative of five caps of unknown dose (Kirsch et al., Applied Physics Letters, 2008), whose shifts were 0.25 to 0.6 V in size (Sivasubramani et al., VLSI Symposium 2007).", "limits": "There is no silicon channel, gate metal or fixed charge, and the layer was put at the interface by hand. The potentials have no explicit long-range electrostatics. PET-MAD's energies favour large dipoles more than r²SCAN's do, so it probably exaggerates differences between layers. The slab's free faces can set its gap. The melt's height is fixed by an assumed volume for each oxide, which the added thickness mostly repeats.", "note": "This is one small glass. Its step scatters from glass to glass by 0.6 to 1.2 V, depending on the layer, so only the mean of many is a prediction. A state's shares are as the DFT code divides it among the atoms, and another division would give other shares.", "zero_of_the_shifts": "The blank only adds HfO₂ to HfO₂, which should shift nothing, yet its vacuum step lies 0.26 ± 0.05 V from that of the stack with no layer, for an unknown cause. So the zero of these shifts is unsure by about that much, and those from the blank were mostly more negative than the measured ones.", "threshold_shift_of_all_cells_V": {"mean": -0.516, "standard_error": 0.071, "cells": 128, "mean_from_the_stack_with_no_layer": -0.252}, "r2SCAN": {"vacuum_step_hafnia_less_silica_eV": -0.408, "slab_gap_eV": 2.955, "highest_filled_state_shares": {"Si": 0.0, "O": 0.96, "Hf": 0.04, "Nb": 0.0, "Sr": 0.0}, "lowest_empty_state_shares": {"Si": 0.01, "O": 0.31, "Hf": 0.02, "Nb": 0.66, "Sr": 0.01}, "threshold_shift_V": -0.984, "largest_force_left_eV_per_angstrom": 0.077, "dopants": {"Nb": {"effective_coordination_number": 4.81, "oxygen_bond_angstrom": 1.917, "share_of_its_oxygens_on_Si": 0.27, "share_of_its_oxygens_on_Hf": 0.58}, "Sr": {"effective_coordination_number": 5.68, "oxygen_bond_angstrom": 2.57, "share_of_its_oxygens_on_Si": 0.15, "share_of_its_oxygens_on_Hf": 0.85}}, "Si_O_Si_bridges": 44, "oxygens_on_one_Si": 8, "O_O_bonds": 0}, "structure_from_the_learned_potentials": {"cell_angstrom": [10.5, 10.5, 30.0], "elements": "Si O O O O O O O O O Si Si O Si O O O O O Si O O Si Si Si O O Si O O O O O Si Si Si Si O O O Si O Si O O Si O Si O O O O O O O Si Si O O Si O Si Si O O Si O O O O O Si Hf Hf O Hf Hf O O O Hf O Hf O O O O O O O O O O O Hf Hf O O O O O O O O O O O Hf O O O Hf O Hf Hf O Hf O O Hf O Hf Hf O O Hf O O Hf O O Hf Hf O Hf O O O Hf O Hf O O Hf O Nb O O O Sr O O O O Nb Nb O Sr O O O O O O Nb O Nb O Nb", "tags": "0100100000001111101000011001101000111101010101101010101100100110000111101112121222122222222111221122211212211212121112121222111221112121111212211111111111111111111111111", "positions_angstrom": [[1.001, 0.464, 6.408], [1.136, 9.266, 10.06], [0.733, 9.462, 5.782], [10.414, 1.648, 6.067], [7.311, 6.969, 14.441], [9.079, 9.995, 8.746], [3.467, 5.588, 7.621], [7.79, 6.24, 5.42], [2.524, 7.428, 5.795], [0.857, 7.606, 7.733], [3.625, 1.691, 6.872], [9.263, 5.832, 6.003], [0.964, 1.121, 13.006], [6.267, 8.106, 13.902], [0.221, 4.544, 14.297], [9.236, 5.148, 12.189], [8.123, 7.049, 11.193], [1.061, 4.887, 7.97], [4.935, 8.315, 14.806], [0.24, 6.236, 8.363], [2.949, 3.075, 7.359], [9.174, 3.035, 8.1], [0.988, 7.881, 6.131], [8.967, 5.773, 10.708], [3.568, 3.591, 11.15], [4.939, 6.402, 5.472], [7.831, 2.153, 6.042], [1.087, 1.926, 11.611], [10.336, 6.245, 9.941], [4.55, 7.909, 7.552], [5.107, 1.152, 10.655], [6.599, 3.22, 8.1], [0.977, 0.293, 8.014], [2.572, 4.368, 8.233], [0.204, 4.701, 12.713], [0.177, 10.394, 9.344], [2.62, 6.333, 12.174], [7.203, 9.223, 10.623], [10.41, 6.859, 5.411], [5.82, 7.657, 12.391], [3.802, 6.824, 6.587], [7.54, 2.434, 10.343], [9.294, 2.764, 6.476], [8.104, 4.827, 9.759], [5.089, 1.95, 6.204], [6.667, 7.75, 11.047], [3.023, 4.069, 9.715], [7.906, 3.385, 9.077], [0.511, 3.428, 11.781], [3.947, 0.714, 8.105], [8.597, 9.041, 18.545], [9.305, 6.053, 7.627], [0.279, 1.173, 10.397], [6.349, 5.993, 7.582], [3.169, 4.825, 12.087], [6.194, 2.209, 11.22], [7.565, 9.588, 9.076], [6.233, 4.165, 5.645], [3.334, 6.881, 13.49], [6.339, 5.727, 5.976], [6.504, 0.295, 8.85], [4.884, 0.244, 9.341], [2.626, 9.005, 10.778], [2.498, 0.951, 5.96], [7.126, 8.416, 8.057], [6.422, 2.822, 6.513], [9.533, 4.225, 5.751], [2.772, 7.369, 10.937], [5.763, 7.109, 9.874], [5.182, 3.493, 11.31], [3.958, 9.506, 9.937], [5.906, 7.376, 8.287], [1.821, 3.327, 20.403], [5.193, 3.364, 20.465], [8.01, 3.345, 16.3], [8.748, 7.099, 24.161], [5.539, 7.779, 20.432], [1.744, 8.353, 22.576], [3.3, 9.737, 20.679], [1.748, 0.378, 22.771], [3.497, 9.765, 23.06], [5.247, 8.353, 22.578], [7.363, 6.454, 16.48], [0.0, 5.949, 24.584], [3.497, 3.142, 24.531], [8.747, 5.626, 22.775], [10.497, 8.389, 24.533], [5.246, 3.102, 22.575], [6.993, 3.141, 24.531], [6.996, 8.391, 24.536], [3.498, 0.702, 24.585], [3.538, 2.034, 20.442], [3.495, 4.461, 20.975], [2.428, 3.651, 18.466], [3.497, 4.514, 23.06], [10.497, 9.764, 23.063], [2.869, 4.497, 16.058], [6.056, 1.592, 20.195], [10.498, 3.141, 24.529], [6.996, 0.702, 24.589], [1.748, 3.104, 22.575], [7.076, 9.597, 21.012], [7.32, 6.954, 20.482], [3.498, 5.951, 24.587], [4.689, 6.371, 19.329], [8.746, 8.353, 22.578], [5.249, 0.378, 22.771], [1.902, 2.083, 17.184], [6.994, 9.542, 13.719], [5.246, 5.628, 22.772], [9.336, 7.486, 16.249], [6.997, 9.764, 23.065], [5.327, 0.783, 17.627], [1.749, 7.098, 24.158], [4.495, 0.514, 19.494], [7.06, 4.294, 20.867], [6.931, 9.896, 17.628], [8.746, 0.377, 22.776], [5.757, 5.294, 16.622], [5.248, 1.849, 24.158], [3.443, 6.999, 16.79], [8.747, 1.849, 24.16], [5.247, 7.099, 24.161], [6.996, 5.952, 24.585], [0.844, 6.073, 17.595], [6.254, 2.463, 16.948], [5.202, 3.529, 18.378], [10.498, 0.702, 24.585], [1.748, 1.851, 24.158], [10.293, 9.78, 20.909], [2.699, 0.597, 18.319], [1.485, 10.239, 19.801], [6.996, 4.515, 23.06], [8.473, 5.953, 18.13], [10.498, 4.514, 23.059], [5.53, 9.203, 19.066], [0.81, 1.628, 20.009], [6.606, 8.146, 16.854], [8.699, 8.552, 20.509], [1.75, 5.629, 22.768], [8.751, 5.238, 20.054], [3.493, 8.392, 24.53], [8.746, 3.103, 22.576], [4.15, 5.254, 17.755], [5.509, 2.372, 15.137], [6.176, 0.846, 14.202], [7.113, 0.513, 15.841], [4.418, 0.395, 13.716], [2.473, 1.618, 15.305], [8.526, 1.61, 20.576], [2.207, 9.432, 15.057], [1.298, 6.884, 15.062], [6.794, 1.766, 12.664], [0.041, 4.454, 20.903], [1.198, 5.159, 15.937], [2.527, 0.369, 13.894], [2.717, 2.216, 11.469], [9.649, 7.55, 13.864], [7.896, 1.349, 18.071], [1.013, 6.108, 12.408], [9.136, 3.492, 19.01], [0.119, 1.191, 17.276], [9.912, 6.991, 19.912], [2.569, 9.677, 12.241], [9.283, 2.57, 17.427], [0.355, 3.57, 16.685], [3.134, 7.748, 15.164], [0.842, 8.852, 18.414], [10.136, 7.487, 17.979]]}, "structure_after_r2SCAN": {"cell_angstrom": [10.5, 10.5, 30.0], "elements": "Si O O O O O O O O O Si Si O Si O O O O O Si O O Si Si Si O O Si O O O O O Si Si Si Si O O O Si O Si O O Si O Si O O O O O O O Si Si O O Si O Si Si O O Si O O O O O Si Hf Hf O Hf Hf O O O Hf O Hf O O O O O O O O O O O Hf Hf O O O O O O O O O O O Hf O O O Hf O Hf Hf O Hf O O Hf O Hf Hf O O Hf O O Hf O O Hf Hf O Hf O O O Hf O Hf O O Hf O Nb O O O Sr O O O O Nb Nb O Sr O O O O O O Nb O Nb O Nb", "tags": "0100100000001111101000011001101000111101010101101010101100100110000111101112121222122222222111221122211212211212121112121222111221112121111212211111111111111111111111111", "positions_angstrom": [[1.001, 0.464, 6.408], [1.121, 9.267, 10.066], [0.733, 9.462, 5.782], [10.414, 1.648, 6.067], [7.253, 7.052, 14.484], [9.079, 9.995, 8.746], [3.467, 5.588, 7.621], [7.79, 6.24, 5.42], [2.524, 7.428, 5.795], [0.857, 7.606, 7.733], [3.625, 1.691, 6.872], [9.263, 5.832, 6.003], [0.914, 1.136, 13.017], [6.188, 8.162, 13.929], [0.114, 4.573, 14.337], [9.185, 5.129, 12.176], [8.099, 7.046, 11.171], [1.061, 4.887, 7.97], [4.842, 8.307, 14.825], [0.24, 6.236, 8.363], [2.949, 3.075, 7.359], [9.174, 3.035, 8.1], [0.988, 7.881, 6.131], [8.954, 5.775, 10.705], [3.54, 3.609, 11.151], [4.939, 6.402, 5.472], [7.831, 2.153, 6.042], [1.067, 1.939, 11.625], [10.325, 6.252, 9.938], [4.55, 7.909, 7.552], [5.126, 1.139, 10.676], [6.599, 3.22, 8.1], [0.977, 0.293, 8.014], [2.572, 4.368, 8.233], [0.138, 4.7, 12.752], [0.177, 10.398, 9.349], [2.574, 6.332, 12.21], [7.203, 9.229, 10.622], [10.41, 6.859, 5.411], [5.808, 7.695, 12.4], [3.802, 6.824, 6.587], [7.532, 2.443, 10.351], [9.294, 2.764, 6.476], [8.1, 4.834, 9.737], [5.089, 1.95, 6.204], [6.652, 7.762, 11.057], [2.982, 4.081, 9.722], [7.906, 3.385, 9.077], [0.485, 3.434, 11.82], [3.947, 0.714, 8.105], [8.443, 9.046, 18.63], [9.305, 6.053, 7.627], [0.281, 1.187, 10.391], [6.349, 5.993, 7.582], [3.155, 4.834, 12.099], [6.181, 2.234, 11.237], [7.565, 9.588, 9.076], [6.233, 4.165, 5.645], [3.261, 6.868, 13.535], [6.339, 5.727, 5.976], [6.504, 0.295, 8.85], [4.877, 0.245, 9.358], [2.608, 9.013, 10.811], [2.498, 0.951, 5.96], [7.126, 8.416, 8.057], [6.422, 2.822, 6.513], [9.533, 4.225, 5.751], [2.736, 7.376, 10.975], [5.748, 7.128, 9.874], [5.156, 3.509, 11.257], [3.934, 9.519, 9.954], [5.906, 7.376, 8.287], [1.664, 3.345, 20.496], [5.046, 3.371, 20.56], [7.863, 3.372, 16.371], [8.586, 7.123, 24.252], [5.395, 7.841, 20.537], [1.583, 8.377, 22.668], [3.17, 9.749, 20.776], [1.586, 0.402, 22.863], [3.335, 9.789, 23.152], [5.085, 8.377, 22.67], [7.252, 6.524, 16.527], [-0.162, 5.973, 24.676], [3.335, 3.166, 24.623], [8.586, 5.65, 22.866], [10.336, 8.413, 24.625], [5.084, 3.126, 22.667], [6.831, 3.165, 24.622], [6.835, 8.415, 24.628], [3.337, 0.726, 24.676], [3.398, 2.046, 20.529], [3.337, 4.478, 21.049], [2.25, 3.617, 18.542], [3.336, 4.538, 23.152], [10.336, 9.788, 23.154], [2.769, 4.519, 16.143], [5.921, 1.613, 20.25], [10.336, 3.164, 24.621], [6.834, 0.726, 24.681], [1.586, 3.128, 22.667], [6.905, 9.596, 21.094], [7.156, 6.978, 20.58], [3.336, 5.975, 24.679], [4.559, 6.431, 19.414], [8.585, 8.377, 22.67], [5.087, 0.402, 22.862], [1.745, 2.059, 17.282], [6.84, 9.633, 13.77], [5.084, 5.652, 22.863], [9.259, 7.462, 16.317], [6.835, 9.788, 23.156], [5.175, 0.83, 17.698], [1.587, 7.122, 24.25], [4.345, 0.531, 19.571], [6.902, 4.316, 20.95], [6.796, 9.94, 17.721], [8.584, 0.401, 22.867], [5.64, 5.381, 16.715], [5.086, 1.873, 24.25], [3.332, 7.049, 16.86], [8.585, 1.873, 24.252], [5.085, 7.123, 24.252], [6.834, 5.976, 24.676], [0.721, 6.065, 17.682], [6.106, 2.498, 17.026], [5.062, 3.576, 18.457], [10.336, 0.725, 24.677], [1.587, 1.874, 24.25], [10.134, 9.805, 21.001], [2.547, 0.575, 18.412], [1.341, 10.24, 19.923], [6.834, 4.539, 23.152], [8.309, 6.02, 18.213], [10.336, 4.538, 23.151], [5.404, 9.233, 19.122], [0.672, 1.631, 20.108], [6.512, 8.225, 16.865], [8.544, 8.568, 20.601], [1.588, 5.652, 22.86], [8.583, 5.265, 20.144], [3.332, 8.416, 24.622], [8.585, 3.127, 22.668], [4.044, 5.317, 17.853], [5.36, 2.434, 15.207], [6.081, 0.942, 14.261], [6.98, 0.587, 15.9], [4.324, 0.46, 13.781], [2.318, 1.58, 15.388], [8.408, 1.643, 20.662], [2.087, 9.41, 15.05], [1.236, 6.862, 15.119], [6.728, 1.863, 12.716], [-0.126, 4.473, 20.989], [1.093, 5.155, 16.032], [2.449, 0.381, 13.95], [2.693, 2.23, 11.469], [9.644, 7.569, 13.962], [7.765, 1.371, 18.143], [0.97, 6.086, 12.426], [8.978, 3.542, 19.072], [-0.039, 1.197, 17.399], [9.759, 7.006, 20.01], [2.525, 9.696, 12.261], [9.136, 2.604, 17.498], [0.213, 3.554, 16.706], [3.05, 7.745, 15.21], [0.69, 8.848, 18.533], [10.002, 7.486, 18.082]]}, "run_times": ["melt and quench of 2 cells with the learned potential PET-MAD, 64 runs (169 atoms): 2,205 to 4,944 s each on 4 vCPUs (AMD EPYC, Intel Xeon).", "r²SCAN relaxation, 128 runs (169 atoms): 111 to 1,099 s each on 16 vCPUs (AMD EPYC, Intel Xeon).", "HSE06 single point, 4 runs (169 atoms): 455 to 618 s each on 16 vCPUs (AMD EPYC)."]}